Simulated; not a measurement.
{"formula": "CaMg3Pt", "space_group": "P2_1/m", "property": "optical response and colour of a metal", "method": {"name": "r²SCAN", "program": "dft", "known_error": "In our tests on 21 metals, its reflectance near 633 nm missed the measured one by 4 percentage points in the median, but by 19 to 28 in copper, TiN and AuAl₂, and in an earlier test by 38 in VN."}, "notes": ["The spectrum is that of independent particles, without local fields or spin–orbit coupling. The free electrons' damping isn't calculated, but taken as 0.1 eV. The transitions between bands are smeared by 0.1 eV, and their lifetimes, which would smooth peaks and dips, are left out.", "A reflectance is a flat surface's at normal incidence, and the colour is that of its mirror reflection in daylight. They and ε are means over polarisations. The film is free-standing and has that mean ε, and the sunlight is AM1.5G. The sphere is far smaller than the wavelength, and a value for a range is a mean over photon energy.", "The lowest plasmon is taken as the first energy at which ε₁ rises through zero with an ε₂ under 2, or under 5 if that zero is sharp. The strongest peak of energy loss can lie far higher. Over 8 eV ε₁ often grazes zero, so the plasmon can be many eV wide, and another zero could have counted. Its energy hasn't been tested against measurement."], "structure": {"cell": {"a": 5.637, "b": 5.966, "c": 7.27, "beta": 109.82}, "sites": [["Ca", "2e", 0.0938, 0.25, 0.3938], ["Mg", "2e", 0.0333, 0.25, 0.8825], ["Mg", "4f", 0.489, 0.5005, 0.21], ["Pt", "2e", 0.6643, 0.25, 0.5377]], "relaxed_in": "r²SCAN", "starting_structure": "a calculated one from the Alexandria database"}, "values": {"unscreened_plasma_energy_of_free_electrons_eV": 4.84, "least_unscreened_plasma_energy_over_polarisations_eV": 4.18, "polarisation_of_plasmon_and_onset": "in the direction in which the crystal conducts best", "lowest_plasmon_eV": 8.9, "interband_onset_eV": null, "reflectance_percent": {"450 nm": 65, "550 nm": 71, "633 nm": 75, "650 nm": 76}, "permittivity_at_633_nm": {"ε1": -13, "ε2": 9.8}, "interband_ε2": {"0.5 eV": 94, "0.75 eV": 70, "1 eV": 36, "1.25 eV": 24, "1.5 eV": 15, "2 eV": 9.3, "3 eV": 5.5, "5 eV": 2.8}, "plasmonic_quality_−ε1/ε2_at_633_nm": 1.4, "colour_CIELAB": {"L*": 88, "a*": 1, "b*": 5, "C*": 5}, "sunlight_absorbed_by_an_opaque_piece_percent": 24, "daylight_through_a_10_nm_film_percent": 38, "width_of_hyperbolic_range_eV": 0.0, "absorption_of_a_small_sphere_in_water_um2_per_um3": {"400 to 700 nm": 27, "700 to 1350 nm": 3.1}, "mean_interband_ε2_from_800_to_2500_nm": 44}, "ground_state": {"method": "r²SCAN", "program": "dft", "energy_above_hull_meV_per_atom": 70, "magnetic_order": "none"}, "notes_on_the_results": {"notes": ["The free electrons' plasma energy is 4.84 eV (5.8 perpendicular to the ab plane, 4.4 along a and 4.2 along b). The plasmon is given for light polarised in the direction in which the crystal conducts best. With the transitions between bands, the lowest plasmon lies at 8.90 eV, where that polarisation's ε₁ rises through zero and ε₂, with the free electrons' part, is 0.79.", "For light polarised in the direction in which the crystal conducts best, the ε₂ of the transitions between bands is already over 1 at 0.3 eV, the lowest energy that is looked at, so no onset is given. A clear window, in which it stays under 1 just above the plasmon, is looked for only where the plasmon lies under 5 eV.", "At 633 nm, by axis, ε is −16 + 6.5i at 9° from c, −13 + 11i along b and −11 + 12i nearly perpendicular to the bc plane. Depending on the polarisation, the reflectance runs from 68 to 84%, a contrast of 16 points.", "The absorption of a small sphere of it in water has no strong, clear peak between 0.5 and 5 eV, but rises to 151 μm² per μm³ by 5 eV. The sphere's plasmon needs ε₁ near −3.5 and a small ε₂."]}, "run_times": {"this_property": ["r²SCAN single point with independent-particle optics (10 atoms, 240 k-points, 120-point k-mesh for the optics, 145 bands, k·p interpolation between the k-points): 93 s on 4 vCPUs (AMD EPYC)."]}}